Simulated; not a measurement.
{"formula": "In15GaSn4", "space_group": "P4/mmm", "property": "relaxed structure and formation energy", "method": {"name": "r²SCAN", "program": "dft", "known_error": "On alloys and other crystals with few anions or none in our tests, it missed measured formation enthalpies by 0.05 eV per atom and volumes by 1.5% on average. Its competing phases and elements may have used any of our builds. Put on one zero, their energies agreed within 0.13 meV per atom in nine of ten, but about one magnetic run in fifty ended in another state."}, "notes": ["A learned potential took the relaxation's first steps, and DFT finished it. No distortion of lower symmetry was looked for, except any that an order of spins or orbitals brings, so the crystal may be unstable against one.", "The values with spin–orbit coupling rest on a further run, with no atom moved. All the others leave it out.", "The hull is built from a list of measured and predicted phases of these elements, in the same method. Most of those were relaxed by a learned potential and then loosely by DFT, which in a few left the potential's cell as it was.", "A label such as In1 counts that element's sites, in the structure's order.", "The formation energy is relative to tetragonal In, α-Ga and grey Sn.", "Our list of phases has no other structure of this formula, so none was compared.", "r²SCAN puts grey tin, the reference for Sn, about 0.1 eV per atom too far below white tin, the metal (against the real difference in Mehl et al., arXiv:2010.07168). So a metal's formation energy can be about 0.1 eV too high for each Sn atom, as our fit to measured intermetallics also finds, with a wide scatter. That changes its energy above the hull only where elemental Sn is a competing phase."], "structure": {"cell": {"a": 4.845, "c": 22.238}, "sites": [["In", "1a", 0, 0, 0], ["In", "2e", 0, 0.5, 0.5], ["In", "2g", 0, 0, 0.1969], ["In", "2g", 0, 0, 0.3988], ["In", "4i", 0, 0.5, 0.0939], ["In", "4i", 0, 0.5, 0.297], ["Ga", "1c", 0.5, 0.5, 0], ["Sn", "2h", 0.5, 0.5, 0.1936], ["Sn", "2h", 0.5, 0.5, 0.3981]], "relaxed_in": "r²SCAN", "before_relaxation": {"source": "a calculated one from the Alexandria database", "space_group": "P4/mmm", "cell": {"a": 4.976, "c": 21.786}, "sites": [["In", "1a", 0, 0, 0], ["In", "2e", 0, 0.5, 0.5], ["In", "2g", 0, 0, 0.1968], ["In", "2g", 0, 0, 0.3985], ["In", "4i", 0, 0.5, 0.0943], ["In", "4i", 0, 0.5, 0.297], ["Ga", "1c", 0.5, 0.5, 0], ["Sn", "2h", 0.5, 0.5, 0.1939], ["Sn", "2h", 0.5, 0.5, 0.3997]]}}, "values": {"formation_energy_eV_per_atom": 0.059, "energy_above_hull_meV_per_atom": 74, "cohesive_energy_eV_per_atom": 2.53, "band_gap_eV": 0.0, "states_at_fermi_level_per_eV_per_atom": null, "unenhanced_sommerfeld_coefficient_mJ_per_K2_per_mol_of_atoms": null, "density_g_per_cm3": 7.21, "volume_Å3_per_atom": 26.1, "magnetic_order": "none", "formation_energy_with_spin_orbit_eV_per_atom": 0.059, "band_gap_with_spin_orbit_eV": 0.0, "states_at_fermi_level_with_spin_orbit_per_eV_per_atom": null, "dimensions_of_bonding": 3, "is_polar": false, "nearest_neighbours_Å": {"In–Ga": 3.2, "In–In": 3.2, "In–Sn": 3.28}, "neighbours": {"In1": "8 In at 3.20 Å and 4 Ga at 3.43 Å [cuboctahedron]", "In2 and In6": "8 In at 3.29 to 3.43 Å and 4 Sn at 3.31 to 3.34 Å [cuboctahedron]", "In3 and In4": "8 In at 3.29 to 3.33 Å and 4 Sn at 3.43 Å [cuboctahedron]", "In5": "8 In (2 at 3.20, 2 at 3.33 and 4 at 3.43 Å), 2 Ga at 3.20 Å and 2 Sn at 3.28 Å [cuboctahedron]", "Ga": "12 In (8 at 3.20 and 4 at 3.43 Å) [cuboctahedron]", "Sn1 and Sn2": "12 In at 3.28 to 3.43 Å [cuboctahedron]"}, "lowest_mixture_of_other_formulas": [{"formula": "In", "space_group": "Cmce", "share_of_atoms": 0.75, "formation_energy_eV_per_atom": -0.019, "lies_below_the_elements_reference": true, "structure_is_by_analogy": true}, {"formula": "Sn", "share_of_atoms": 0.2}, {"formula": "Ga", "share_of_atoms": 0.05}], "energy_above_that_mixture_meV_per_atom": 74}, "notes_on_the_results": {"notes": ["The relaxed crystal is itself among the listed phases, one from Alexandria.", "No lower state came from starting with parallel or opposed spins.", "No value is given for the states at the Fermi level or the Sommerfeld coefficient, since the k-mesh may be too coarse for them."]}, "run_times": {"relaxation_and_ground_state": ["The learned potential PET-MAD, first guess at the structure, which DFT may not use (20 atoms): 14 s on 4 vCPUs (AMD EPYC).", "r²SCAN single point, 3 runs (20 atoms): from 22 s (25 k-points, spin-polarised) to 26 s (98 k-points, light settings) on 4 vCPUs (Intel Xeon), summing to 71 s.", "r²SCAN single point, 7 runs (spin-polarised, light settings): from 8 s to 32 s (both of those: 20 atoms, 64 k-points) on 16 vCPUs, summing to 2.1 min.", "r²SCAN relaxation, 2 runs (20 atoms): 27 s (392 k-points, 4 steps) and 50 s (72 k-points, 8 steps) on 16 vCPUs.", "r²SCAN single point with band energies (20 atoms, 98 k-points, bands at 62 k-points): 35 s on 16 vCPUs (Intel Xeon).", "r²SCAN single point with density of states (20 atoms, 36 k-points, 288-point k-mesh for the density of states): 23 s on 16 vCPUs (Intel Xeon).", "r²SCAN+SOC single point with density of states (20 atoms, 36 k-points, 288-point k-mesh for the density of states): 56 s on 16 vCPUs (Intel Xeon).", "Together these used 90 vCPU-minutes."]}}